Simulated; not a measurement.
{"formula": "FeNi12Al3", "space_group": "P4/mmm", "property": "orbital make-up of the electronic states", "method": {"name": "r²SCAN, with Löwdin's projections of the states", "program": "our DFT code", "known_error": "In our tests on 61 crystals, our DFT code and VASP agreed within 0.05 eV on a centre and 1 point on a share nine times in ten, but another choice of orbitals often changes a share by 10 to 60% of itself, and typically moves a centre by 0.1 eV, or by 0.3 for an early metal's d and 0.7 for a metal's p."}, "notes": ["Our DFT code projects the states on free atoms' orbitals, made orthogonal by Löwdin's method, and our own script averages over energy, so counts and shares are approximate.", "A shell's centre is the mean energy of the middle 80% of its filled states, over all its element's atoms, and its marks are the means around their 10% and 90% points. Its count includes its share of the bonds, so a formally empty shell has one too.", "Energies are from the Fermi level, and states are counted down to −12 eV, or −17 for Al 3p. A shell may have gaps between its marks, so its centre is a mean and needn't be a level. Weight in a distant band can pull a mark far out, and the centre too.", "Densities of states are of both spins, and are converged to about 5%, except beside narrow peaks and in dips. Those at the Fermi level are averaged over about 0.1 eV, so beside a steep edge they take in its tail.", "The rest of the states lies in shells that aren't named, such as most elements' outer s, or in no orbital, as between the atoms. Most metals' empty p shells aren't projected on, so their neighbours' counts and shares take in part of that weight.", "The remaining notes are on the crystal's structure and ground state.", "r²SCAN can give a metal moments that are too large, or that the real one lacks, and can choose the wrong order."], "structure": {"cell": {"a": 3.525, "c": 14.084}, "sites": [["Fe", "1a", 0, 0, 0], ["Ni", "1c", 0.5, 0.5, 0], ["Ni", "1d", 0.5, 0.5, 0.5], ["Ni", "2h", 0.5, 0.5, 0.2496], ["Ni", "4i", 0, 0.5, 0.1231], ["Ni", "4i", 0, 0.5, 0.3747], ["Al", "1b", 0, 0, 0.5], ["Al", "2g", 0, 0, 0.2502]], "relaxed_in": "r²SCAN", "starting_structure": "a calculated one from the Alexandria database"}, "values": {"filled_shells": {"Fe 3d": {"electrons_per_atom": 6.6, "centre_eV": -3.66, "lower_mark_eV": -5.4, "upper_mark_eV": -1.3}, "Ni 3d": {"electrons_per_atom": 8.8, "centre_eV": -2.17, "lower_mark_eV": -4.0, "upper_mark_eV": -0.8}, "Al 3p": {"electrons_per_atom": 2.4, "centre_eV": -4.37, "lower_mark_eV": -7.4, "upper_mark_eV": -1.7}}, "states_at_the_fermi_level_per_eV_per_atom": 0.49, "mean_states_per_eV_per_atom_in_ranges_from_the_fermi_level": {"−1.5 to 0 eV": 1.66, "−0.3 to 0 eV": 0.46, "0 to 0.3 eV": 0.62, "0 to 1.5 eV": 0.55}, "shares_at_the_fermi_level_percent": {"Ni 3d": 78, "Al 3p": 5, "Fe 3d": 3, "the rest": 13}, "states_at_the_fermi_level_per_eV_per_atom_of_its_element": {"Fe 3d": 0.23, "Ni 3d": 0.51, "Al 3p": 0.14}}, "ground_state": {"method": "r²SCAN", "program": "our DFT code", "energy_above_hull_meV_per_atom": 0, "magnetic_order": "ferromagnetic"}, "notes_on_the_results": {"notes": ["Within 1.5 eV of the Fermi level the density of states, per eV and atom and averaged over about 0.1 eV, is highest (2.88) at −1.35 eV. It stays above half of that from −2.18 to −0.63 eV, which reaches beyond those 1.5 eV. Within 1.5 eV of the Fermi level it is lowest (0.37) at +0.60 eV."]}, "run_times": {"this_property": ["Our DFT code, r²SCAN single point with density of states (16 atoms, 300 k-points, 1,805-point k-mesh for the density of states, spin-polarised): 62 s on 16 vCPUs (AMD EPYC)."]}}